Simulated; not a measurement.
{"formula": "Sr2Pt6AlP", "space_group": "R-3m", "property": "Bader charges", "method": {"name": "r²SCAN, with Bader's analysis of the density", "program": "our DFT code", "known_error": "In our tests on over 100 crystals, our DFT code's and VASP's mean charges of an element differed by 0.01 e in the median, and by about 0.3 e at most, in perchlorates, where our DFT code's match a calculation with all the electrons."}, "notes": ["A Bader charge is not an oxidation state: in a salt it's usually smaller, and in an alloy it also counts how the atoms share the space.", "Our own script averages the atoms' charges, and gives any maximum of the density on a bond between two like atoms of a non-metal or metalloid to those atoms.", "Electrons between the atoms, as in an electride, count as an atom's unless the density has a maximum there.", "The values leave out spin–orbit coupling."], "values": {"mean_charges_e": {"Sr": 1.49, "Pt": -0.87, "Al": 2.13, "P": 0.09}, "mean_basin_volumes_Å3": {"Sr": 19.1, "Pt": 24.4, "Al": 5.6, "P": 13.1}}, "structure": {"cell": {"a": 6.476, "c": 16.799}, "sites": [["Sr", "6c", 0, 0, 0.2877], ["Pt", "18h", 0.139, 0.861, 0.1159], ["Al", "3a", 0, 0, 0], ["P", "3b", 0, 0, 0.5]], "relaxed_in": "r²SCAN", "starting_structure": "a calculated one from the Alexandria database"}, "ground_state": {"method": "r²SCAN", "program": "our DFT code", "energy_above_hull_meV_per_atom": 77, "magnetic_order": "none"}, "run_times": {"this_property": ["Our DFT code, r²SCAN single point with Bader charges (10 atoms, 448 k-points): 51 s on 4 vCPUs (Intel Xeon)."]}}